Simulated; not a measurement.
{"formula": "TiWCr2", "space_group": "Fm-3m", "property": "orbital make-up of the electronic states", "method": {"name": "r²SCAN, with Löwdin's projections of the states", "program": "our DFT code", "known_error": "In our tests on 61 crystals, our DFT code and VASP agreed within 0.05 eV on a centre and 1 point on a share nine times in ten, but another choice of orbitals often changes a share by 10 to 60% of itself, and typically moves a centre by 0.1 eV, or by 0.3 for an early metal's d and 0.7 for a metal's p."}, "notes": ["Our DFT code projects the states on free atoms' orbitals, made orthogonal by Löwdin's method, and our own script averages over energy, so counts and shares are approximate.", "A shell's centre is the mean energy of the middle 80% of its filled states, over all its element's atoms, and its marks are the means around their 10% and 90% points. Its count includes its share of the bonds, so a formally empty shell has one too.", "Energies are from the Fermi level, and states are counted down to −17 eV. A shell may have gaps between its marks, so its centre is a mean and needn't be a level. Weight in a distant band can pull a mark far out, and the centre too.", "Densities of states are of both spins, and are converged to about 5%, except beside narrow peaks and in dips. Those at the Fermi level are averaged over about 0.1 eV, so beside a steep edge they take in its tail.", "The rest of the states lies in shells that aren't named, such as most elements' outer s, or in no orbital, as between the atoms. Most metals' empty p shells aren't projected on, so their neighbours' counts and shares take in part of that weight.", "These states are calculated without spin–orbit coupling, which would split W 5d.", "The remaining notes are on the crystal's structure and ground state.", "r²SCAN puts the magnetic metals Cr, Fe and Co too low in energy beside many of their compounds, so one that has been made can seem unstable, most of all where that element is among its competing phases.", "r²SCAN can give a metal moments that are too large, or that the real one lacks, and can choose the wrong order."], "values": {"filled_shells": {"Ti 3d": {"electrons_per_atom": 2.9, "centre_eV": -1.8, "lower_mark_eV": -3.8, "upper_mark_eV": -0.3}, "W 5d": {"electrons_per_atom": 5.0, "centre_eV": -2.48, "lower_mark_eV": -3.8, "upper_mark_eV": -1.1}, "Cr 3d": {"electrons_per_atom": 5.2, "centre_eV": -1.75, "lower_mark_eV": -3.5, "upper_mark_eV": -0.4}}, "states_at_the_fermi_level_per_eV_per_atom": 0.87, "mean_states_per_eV_per_atom_in_ranges_from_the_fermi_level": {"−1.5 to 0 eV": 1.31, "−0.3 to 0 eV": 1.0, "0 to 0.3 eV": 0.72, "0 to 1.5 eV": 0.56}, "shares_at_the_fermi_level_percent": {"Cr 3d": 51, "Ti 3d": 26, "W 5d": 9, "the rest": 14}, "states_at_the_fermi_level_per_eV_per_atom_of_its_element": {"Ti 3d": 0.9, "W 5d": 0.31, "Cr 3d": 0.88}}, "structure": {"cell": {"a": 6.058}, "sites": [["Ti", "4a", 0, 0, 0], ["W", "4b", 0.5, 0.5, 0.5], ["Cr", "8c", 0.25, 0.25, 0.25]], "relaxed_in": "r²SCAN", "starting_structure": "a calculated one from the Alexandria database"}, "ground_state": {"method": "r²SCAN", "program": "our DFT code", "energy_above_hull_meV_per_atom": 125, "magnetic_order": "ferromagnetic"}, "notes_on_the_results": {"notes": ["Within 1.5 eV of the Fermi level the density of states, per eV and atom and averaged over about 0.1 eV, is highest (1.66) at −1.10 eV. It stays above half of that from −2.53 to +0.08 eV, which reaches beyond those 1.5 eV. Within 1.5 eV of the Fermi level it is lowest (0.31) at +0.75 eV."]}, "run_times": {"this_property": ["Our DFT code, r²SCAN single point with density of states (4 atoms, 10×10×10 k-mesh, 19×19×19 k-mesh for the density of states, spin-polarised): 24 s on 4 vCPUs (AMD EPYC)."]}}